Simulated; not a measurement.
{"formula": "YSc3O6", "space_group": "P2_1/m", "property": "point defect", "of": {"defect": "interstitial O"}, "method": {"name": "r²SCAN supercell at one k-point, searched from several starting structures in PBEsol, corrected for its size, and set against HSE06's band edges", "program": "VASP 6.6.1, with our DFT code for the band edges and the permittivity, and pydefect 0.10.1 for the correction", "known_error": "This sort of defect wasn't checked systematically, but donors' levels deeper than 0.1 eV were 0.4 eV from measured ones on average, and anion vacancies' 0.6 eV; formation energies were 0.5 eV off for Schottky and Frenkel pairs, nearly all in halides, and a like calculation of neutral oxygen vacancies was 0.8 eV off."}, "notes": ["Charges from 0 to −2 were calculated, in a supercell of 80 atoms whose images lie 10.2 Å apart. There, at one mean-value k-point, away from Γ, VASP relaxed nine defect structures with PBEsol, and then, with r²SCAN, the best at each charge that the defect held. A relaxation stops, often at its first step in the second functional, once it is predicted to gain under 4 meV more in the first or 8 meV in the second, and that gain is counted. One that runs out of steps may have up to 50 meV left. The size correction (after Kumagai and Oba) uses a static permittivity of 18 to 22 by axis.", "Each charge's spin was chosen in PBEsol, at a k-point that splits degenerate levels, so a higher one may be the true one. Only its likeliest places were calculated, so a lower one may have been missed. Only the nearest neighbours are listed, so longer bonds may be left out. HSE06 often makes so wide a gap too narrow, by a few tenths of an eV or, in the widest, by over 2 eV, so levels may lie further from one edge or both than is given, and one just inside the true gap may be missed. The edges' error also passes into the formation energies of charged states, and of those with a shallow or localised carrier.", "The remaining notes are on the crystal's structure and ground state.", "The gap in r²SCAN is typically 20 to 30% too narrow, by our tests."], "values": {"host_band_gap_eV": 4.27, "stable_charges": [0, -2], "further_charges_may_be_stable": true, "transition_levels": [{"charges": "0/-2", "above_valence_band_eV": 2.23, "below_conduction_band_eV": 2.04}], "formation_energy_with_fermi_level_at_valence_band_top_eV": {"0": 2.74, "-1": 5.33, "-2": 7.21}, "formation_energy_with_fermi_level_in_mid_gap_eV": 2.74, "growth_for_these_energies": {"favours_the_defect": "most", "chemical_potentials_from_elements_at_0_K_eV": {"O": -1.1}, "in_equilibrium_with": ["the phases into which the crystal would decompose, in its place", "O₂ gas at 1000 K and 1 bar"]}, "opposite_growth": {"chemical_potentials_from_elements_at_0_K_eV": {"O": -6.43}, "in_equilibrium_with": ["the phases into which the crystal would decompose, in its place", "elemental Sc", "solid Y₃ScO₆ (structure by analogy)"], "adds_to_formation_energy_eV": 5.33}, "capture_of_a_carrier": {"charge_before": -1, "captures": "electron", "zero_phonon_line_eV": 2.4, "relaxation_energy_eV": 1.45, "mean_phonon_energy_meV": 63, "huang_rhys_factor": 23.2, "classical_barrier_to_nonradiative_capture_eV": 0.15, "emission_peak_if_radiative_eV": 0.94, "emission_width_at_300_K_eV": 0.78}}, "structure": {"cell": {"a": 8.65, "b": 3.183, "c": 8.791, "beta": 108.04}, "sites": [["Y", "2e", 0.0567, 0.25, 0.1948], ["Sc", "2e", 0.1676, 0.25, 0.5907], ["Sc", "2e", 0.4519, 0.25, 0.3308], ["Sc", "2e", 0.677, 0.25, 0.0091], ["O", "2e", 0.1179, 0.25, 0.9559], ["O", "2e", 0.3975, 0.25, 0.5584], ["O", "2e", 0.465, 0.25, 0.102], ["O", "2e", 0.7219, 0.25, 0.7703], ["O", "2e", 0.7949, 0.25, 0.2573], ["O", "2e", 0.9243, 0.25, 0.5924]], "relaxed_in": "r²SCAN", "starting_structure": "a calculated one from the Alexandria database"}, "ground_state": {"method": "r²SCAN", "program": "our DFT code", "energy_above_hull_meV_per_atom": 42, "magnetic_order": "none"}, "notes_on_the_results": {"notes": ["Aligned by the mean electrostatic potential, HSE06's valence-band top lies 0.70 eV below r²SCAN's, and its conduction-band bottom 0.37 eV above r²SCAN's, whose gap is 3.20 eV with the supercell's settings. Unless it is said below, a deep level stays put while those edges move, so its depth changes by that edge's shift.", "The level (0/−2) takes more than one electron at once (negative U), and there the charge −1 lies 0.36 eV higher.", "At a charge of −2, it has 3 Sc at 2.01 to 2.18 Å and 3 O at 2.31 Å. At a charge of 0, it has 1 O at 1.50 Å, and one O atom has moved 0.8 Å away from it.", "These energies put the crystal 42 meV per atom above its competing phases of other formulas, so it is taken as level with them, which narrows the chemical potentials' range or fixes them. From its element at 0 K, whatever else that would form, it costs 1.10 eV less.", "At a charge of −1 the defect can capture an electron from the conduction-band bottom, which frees 2.40 eV. The atoms then move, by 2.8 amu^½ Å in mass-weighted distance, and give 1.45 eV to phonons, so the emission peaks at 0.94 eV. Of that relaxation, 0.33 eV is the correction for the cell's size, mostly for the ions' polarisation beyond it. The motion and its forces are only those within the cell. By the forces that set off that motion, the phonons' mean energy is 63 meV, and so the Huang–Rhys factor is 23. That makes the band 0.71 eV wide at half its height in the cold, and 0.78 eV at 300 K. The two states' parabolas cross 0.15 eV up, which is the classical barrier to capture without light. Any error in HSE06's gap passes into these energies. This capture is at the level (−1/−2), 1.87 eV above the valence-band top and 2.40 eV below the conduction-band bottom. That isn't among the levels above, since the state at a charge of −1 misses being stable by 0.36 eV where it comes nearest. In that state, with one unpaired electron and 59% of the atoms' spin on one O, it has 5 Sc at 2.11 to 2.56 Å and 6 O at 2.14 to 2.56 Å. Stiff modes rule the phonons' mean energy, so the Huang–Rhys factor is a lower bound. In our tests in GaN, this method's emission peaks were 0.15 to 0.9 eV too low.", "No run was made at a positive charge, since the search stops where PBEsol shows no level of the defect's own for more holes, so such a state isn't ruled out.", "O₂ is taken as no richer than at 1000 K and 1 bar, and all else is at 0 K. With the Fermi level less than 0.67 eV below the conduction-band bottom its energy is below zero, so it would form until it had pushed the Fermi level back."]}, "run_times": {"this_property": ["Our DFT code, r²SCAN single point (20 atoms, 48 k-points): 11 s on 4 vCPUs (Intel Xeon 6975P-C).", "Our DFT code, HSE06 single point (20 atoms, 30 k-points): 38 s on 16 vCPUs (Intel Xeon).", "Our DFT code, r²SCAN single point with band energies (20 atoms, 84 k-points, bands at 4 k-points): 5 s on 16 vCPUs (AMD EPYC).", "Our DFT code, r²SCAN DFPT Γ-point phonons, permittivity and Born charges with their ground state (20 atoms, 48 k-points, further k-points of its own for the field's response): 5 s on one H100 GPU.", "pydefect, finite-size charge corrections, 8 runs: 2 to 3 s each on 4 vCPUs, summing to 19 s.", "Its runs, timed or not, include those on the perfect crystal, and any on an element, but not those behind its hull of competing phases."]}}